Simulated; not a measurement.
{"step": "H in the O vacancy → the vacancy + H on a nearby anion, in a cell of charge +1", "site": "a vacancy of O", "place": "2.3 Å into the amorphous HfO₂ from interface 1, amorphous La₂O₃ under amorphous HfO₂", "stack": "amorphous La₂O₃ on amorphous HfO₂", "series": ["the step H in the O vacancy → the vacancy + H on a nearby anion, in a cell of charge +1, at the O vacancy of amorphous HfO₂ in a stack of amorphous La₂O₃ on amorphous HfO₂, by its depth at interface 1, amorphous La₂O₃ under amorphous HfO₂"], "model": "The clean cell has 210 atoms and is 11.0 × 11.0 Å in the plane. It repeats 13 Å of amorphous La₂O₃ and 12 Å of amorphous HfO₂, with no vacuum. The periodic stack has 13 Å of amorphous La₂O₃ and 12 Å of amorphous HfO₂, with two abrupt interfaces and no hydrogen. Both glasses were melted and quenched together, with walls to keep their cations from mixing, on the learned potential NEP89, and then annealed on the learned potential PET-MAD, while a restraint kept the layers from polarising along the normal. This one was chosen from 8 that r²SCAN relaxed, by their energies, gaps, built-in fields and odd coordinations. r²SCAN aged it by keeping whichever of 280 local disturbances lowered it, and relaxed its atoms and its period at a fixed area. It is one model of many possible local structures.", "method": "Plane-wave PAW DFT in our DFT code, with waves that fade out about a cutoff of 510 eV and end at 561, the one k-point (¼, ¼, ¼) and 0.01 eV of Gaussian smearing. A model of springs sketched routes for this step, with its possible partners and the sides from which they meet. A learned potential followed those, and proposed 4 routes. The meta-GGA r²SCAN took a single point at each one's top, and relaxed the ends of the lowest 3, with all atoms free in a fixed lattice. It ran a climbing-image nudged elastic band of five inner images on 2 of them, and the one with about the lowest top is given, with a preference for the named bonds and for low ends. The screened hybrid HSE06 then relaxed that route's ends and band again. The values in the double range-separated hybrid HISS are single points on HSE06's structures. A charge's periodic images are removed by this study's own solution of Komsa and Pasquarello's model for layered dielectrics. A band edge is the bulk's in the same functional, lined up by the potential in its layer. Every functional's start, top and end were solved with a search for lower electronic states. This is one step at one site of one model, and another mechanism can be lower. The energies have no vibrations, tunnelling or temperature.", "known_errors": "Against 10 measured activation energies of H₂'s reaction with dangling bonds and of the H's loss, with zero-point terms, HSE06 was 0.35 eV off on average (16% of their size). That missed our marks, but beat predicting no change between like cases. The others' mean misses were: HISS 0.36 eV (17%), r²SCAN 0.39 eV (18%). At the Si and Ge of a channel, its barriers counted from H₂ in the gas were on average 0.33 eV too low (21%), and its energies to free an H atom 0.48 eV too high (18%). Some of the measured barriers count from H₂ dissolved in the oxide, which could move that first error by 0.1 eV (6%) either way. Those are all in Si, SiGe, SiC or SiO₂, and no other material's, passivant's or step's energy was checked. In 162 cases drawn at random, a wider search from another seed found a top over 0.1 eV lower in r²SCAN for 11, by up to 1.05 eV (65% of its barrier). In 124 cases, VASP's r²SCAN barrier on the same structures differed by 0.01 eV on average (0.9%).", "conventions": "The reaction energy is the end's less the start's. Each is this route's own local minimum, with the reactants or the products side by side, and their lowest form can lie well under it. Atoms keep their numbers in the clean stack, but for added ones and the site's own H, which follow those, and z runs across the layers. Each near atom is given in one periodic image, so a bond may cross the cell's edge. An IAO charge is an atom's charge in our DFT code's intrinsic atomic orbitals. This thin cell's gap is wider than the bulk's, so it can hold a carrier on atoms that it would leave in a thick layer.", "bonds_in_HSE06": {"broken": ["La32–O151", "Hf103–H211", "Hf107–H211", "Hf128–H211"], "formed": ["O151–H211"]}, "barrier_eV": {"HSE06": 3.42, "HISS": 3.62, "r²SCAN": 3.53}, "reverse_barrier_eV": {"HSE06": 0.13, "HISS": 0.13, "r²SCAN": 0.18}, "reaction_energy_eV": {"HSE06": 3.29, "HISS": 3.48, "r²SCAN": 3.36}, "agreement_of_the_functionals": {"spread_of_the_barrier": "0.20 eV, or 6% of HSE06's barrier", "all_give_the_reaction_energy_one_sign": true}, "paths": {"HSE06": {"distance_along_it_angstrom": [0.0, 0.83, 1.79, 2.75, 3.55, 4.41, 5.07], "uncorrected_energy_eV": [0.0, 0.39, 2.93, 3.34, 3.4, 3.31, 3.28], "lengths_angstrom": {"La32–O151": [2.63, 2.63, 2.58, 2.64, 2.77, 3.11, 3.3], "Hf103–H211": [2.29, 2.86, 3.29, 3.81, 4.15, 4.35, 4.59], "Hf107–H211": [2.08, 2.01, 2.16, 2.28, 2.31, 2.48, 2.57], "Hf128–H211": [1.96, 2.1, 2.86, 3.54, 4.2, 4.81, 5.12], "O151–H211": [2.5, 2.28, 1.16, 0.98, 0.97, 0.97, 0.98]}}, "r²SCAN": {"distance_along_it_angstrom": [0.0, 0.8, 1.65, 2.35, 3.19, 4.03, 4.95], "uncorrected_energy_eV": [0.0, 0.31, 2.35, 3.29, 3.51, 3.44, 3.34], "lengths_angstrom": {"La32–O151": [2.64, 2.66, 2.64, 2.65, 2.69, 2.93, 3.29], "Hf103–H211": [2.31, 2.83, 3.28, 3.65, 4.09, 4.23, 4.61], "Hf107–H211": [2.07, 2.0, 2.06, 2.26, 2.27, 2.41, 2.56], "Hf128–H211": [1.95, 2.05, 2.76, 3.35, 4.02, 4.63, 5.14], "O151–H211": [2.5, 2.39, 1.53, 1.01, 0.98, 0.97, 0.99]}}}, "hydrogen's_vibrations_in_r²SCAN": {"moving_atoms_with_all_others_held": ["H211"], "harmonic_modes_per_cm": {"start": [932, 1165, 1571], "top": [363, 978, 3335], "end": [887, 996, 3216]}, "note": "The top's unstable mode needs atoms that are held here, so it isn't among these, and the top's zero-point term keeps a mode too many.", "zero_point_energy_to_add_eV": {"barrier": {"H": 0.062, "D": 0.044}, "reverse_barrier": {"H": -0.026, "D": -0.019}, "reaction_energy": {"H": 0.089, "D": 0.063}}}, "rates": {"about": "Estimates as (kT/h) exp(−barrier/kT), with any zero-point term above, and with no entropy or tunnelling. They are for atoms that already lie as at that end, so the supply of a reactant isn't in them. A barrier under 0.15 eV has none, nor has a path with no top between its ends, or an end that is held or that lies over a dip. The isotope ratio is from the harmonic partition functions of the modes above. An error of 0.1 eV is a factor of 18 at 125 °C, and of 6 at 400 °C.", "forward at 125 °C": {"log10_per_second": {"HSE06": -31.2, "HISS": -33.7, "r²SCAN": -32.5}, "spread_in_decades": 2.5, "rate_over_that_with_D_for_every_moving_H": 0.5}, "forward at 400 °C": {"log10_per_second": {"HSE06": -12.9, "HISS": -14.4, "r²SCAN": -13.7}, "spread_in_decades": 1.5, "rate_over_that_with_D_for_every_moving_H": 0.7}, "reverse at 125 °C": {"log10_per_second": {"r²SCAN": 11.0}, "rate_over_that_with_D_for_every_moving_H": 1.1}, "reverse at 400 °C": {"log10_per_second": {"r²SCAN": 12.0}, "rate_over_that_with_D_for_every_moving_H": 1.0}}, "electrons_in_HSE06": {"gap of amorphous La₂O₃, eV": 4.72, "start": {"iao_charges": {"H211": -0.26, "Hf128": 1.49, "Hf107": 1.51, "Hf103": 1.52, "O151": -0.79}}, "top": {"iao_charges": {"H211": 0.35, "Hf128": 1.29, "Hf107": 1.25, "Hf103": 1.36, "O151": -0.73}, "localised orbitals over the valence edge of amorphous La₂O₃": [{"eV": 2.62, "spin": "both", "filling": 1.0, "largest_shares": {"Hf128": 0.25, "Hf107": 0.19, "Hf103": 0.14, "O165": 0.05}}]}, "end": {"iao_charges": {"H211": 0.37, "Hf128": 1.31, "Hf107": 1.29, "Hf103": 1.39, "O151": -0.74}, "localised orbitals over the valence edge of amorphous La₂O₃": [{"eV": 2.58, "spin": "both", "filling": 1.0, "largest_shares": {"Hf128": 0.23, "Hf107": 0.22, "Hf103": 0.11, "O140": 0.05}}]}}, "ends_in_HSE06": {"start": [{"atom": "H211", "bonds_angstrom": {"Hf128": 1.96, "Hf107": 2.081, "Hf103": 2.288}, "bond_angles_degrees": [103.2, 107.6, 114.7]}, {"atom": "Hf128", "bonds_angstrom": {"H211": 1.96, "O65": 2.039, "O158": 2.055, "O137": 2.099, "O210": 2.181, "O135": 2.307, "O206": 2.322}}, {"atom": "Hf107", "bonds_angstrom": {"O190": 2.036, "H211": 2.081, "O135": 2.134, "O179": 2.165, "O165": 2.175, "O152": 2.209, "O151": 2.437, "O140": 2.465}}, {"atom": "Hf103", "bonds_angstrom": {"O148": 2.09, "O163": 2.092, "O174": 2.098, "O140": 2.102, "O165": 2.232, "O210": 2.243, "H211": 2.288, "O198": 2.411}}, {"atom": "O151", "bonds_angstrom": {"Hf124": 2.038, "Hf116": 2.125, "Hf107": 2.437, "La32": 2.629}, "bond_angles_degrees": [88.3, 101.1, 102.3, 106.9, 116.9, 141.0]}], "end": [{"atom": "H211", "bonds_angstrom": {"O151": 0.98}}, {"atom": "Hf128", "bonds_angstrom": {"O65": 2.033, "O137": 2.126, "O158": 2.135, "O210": 2.202, "O135": 2.235, "O206": 2.387}}, {"atom": "Hf107", "bonds_angstrom": {"O135": 2.126, "O190": 2.13, "O179": 2.153, "O152": 2.221, "O165": 2.241, "O140": 2.293}}, {"atom": "Hf103", "bonds_angstrom": {"O163": 2.101, "O140": 2.118, "O174": 2.125, "O148": 2.159, "O165": 2.202, "O210": 2.217, "O198": 2.441}}, {"atom": "O151", "bonds_angstrom": {"H211": 0.98, "Hf124": 2.117, "Hf116": 2.194}, "bond_angles_degrees": [90.8, 113.0, 149.4]}]}, "near_atoms_in_HSE06_angstrom": {"start": {"H211": [-1.51, -2.12, 0.48], "O151": [-0.68, 0.16, -0.14], "O190": [1.37, -0.91, -1.15], "Hf116": [0.57, 0.98, -1.65], "Hf107": [0.55, -1.85, 0.46], "O165": [-0.41, -1.03, 2.23], "Hf124": [-1.75, 0.72, 1.5], "O131": [2.12, 1.68, 0.28], "O152": [2.26, -0.91, 1.51], "O196": [0.14, 1.48, 2.59], "Hf95": [0.82, 3.02, 1.17], "O85": [0.49, 3.04, -0.91], "La32": [-2.56, -0.1, -1.97], "O156": [-1.29, 1.86, -2.29], "O82": [-1.31, 3.0, 0.87], "O149": [-3.47, 0.79, 0.23], "O135": [0.13, -3.41, -0.93], "O65": [-1.98, -2.41, -2.2], "O163": [-2.96, -0.83, 2.09], "Hf103": [-1.96, -2.58, 2.67], "O140": [-0.37, -3.67, 1.84], "Hf128": [-2.14, -3.64, -0.59], "O179": [2.03, -3.37, 0.91], "O206": [-3.9, -2.19, -0.16], "O210": [-2.89, -4.17, 1.39]}, "top, those over 0.1 Å from the start": {"H211": [0.0, 0.0, 0.0], "O151": [-0.68, 0.68, -0.11], "O190": [1.02, -0.84, -1.05], "Hf116": [0.52, 1.07, -1.89], "Hf107": [0.54, -2.17, 0.57], "O165": [-0.44, -1.01, 2.14], "Hf124": [-1.86, 0.72, 1.6], "O152": [2.23, -1.05, 1.49], "Hf95": [0.71, 2.96, 1.1], "O156": [-1.33, 1.92, -2.42], "O135": [0.12, -3.55, -0.95], "O163": [-3.03, -0.81, 2.16], "Hf103": [-1.99, -2.59, 2.57], "O140": [-0.29, -3.71, 1.91], "O179": [2.07, -3.54, 0.92]}, "end, those over 0.1 Å from the start": {"H211": [0.63, 0.61, 0.54], "O151": [-0.26, 0.53, 0.15], "O190": [1.16, -0.91, -1.24], "Hf116": [0.53, 0.99, -1.84], "Hf107": [0.5, -1.96, 0.48], "Hf124": [-1.81, 0.71, 1.59], "La32": [-2.69, -0.2, -1.96], "O156": [-1.39, 1.77, -2.19], "O163": [-3.05, -0.79, 2.17]}}, "other_routes_in_r²SCAN": ["Its end relaxed to the start's bonds, or most of the way.", "Its top lies 0.45 eV over the given one's."], "run_times": ["r²SCAN relaxation in our DFT code (210 atoms): 86 s on 16 vCPUs (AMD EPYC).", "r²SCAN single point with a search for lower states in our DFT code, 4 runs (210 atoms): 345 to 1,246 s each on 16 vCPUs (AMD EPYC, Intel Xeon).", "sketches of the reaction's routes from a model of springs: 4 s on 2 vCPUs (AMD EPYC).", "searches for saddles and their ends with a learned potential, and not DFT (210 atoms): 37 s on one shared H100.", "r²SCAN single point in our DFT code, 4 runs (210 atoms): 69 to 97 s each on 16 vCPUs (AMD EPYC, Intel Xeon, Intel Xeon 6975P-C).", "r²SCAN relaxation of a reaction's end in our DFT code, 6 runs (210 atoms): 150 to 590 s each on 16 vCPUs (AMD EPYC, Intel Xeon).", "r²SCAN elastic band in our DFT code, 2 runs (210 atoms): 1,310 to 1,976 s each on 16 vCPUs (AMD EPYC).", "HSE06 relaxation in our DFT code (210 atoms): 26 s on one H200.", "HSE06 single point with a search for lower states in our DFT code (210 atoms): 53 s on one H200.", "HSE06 relaxation of a reaction's end in our DFT code, 2 runs (210 atoms): 612 to 885 s each on 16 vCPUs (AMD EPYC).", "HSE06 elastic band in our DFT code (210 atoms): 3,538 s on 32 vCPUs (AMD EPYC).", "HSE06 single point with a search for lower states in our DFT code, 3 runs (210 atoms): 1,624 to 3,551 s each on 32 vCPUs (AMD EPYC, Intel Xeon).", "HISS single point with a search for lower states in our DFT code, 3 runs (210 atoms): 1,873 to 4,251 s each on 32 vCPUs (AMD EPYC, Intel Xeon).", "HISS single point with a search for lower states in our DFT code (210 atoms): 81 s on one H200.", "r²SCAN displacements of hydrogen in our DFT code, 3 runs (210 atoms): 280 to 1,227 s each on 16 vCPUs (AMD EPYC, Intel Xeon)."]}